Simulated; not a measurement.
{"formula": "KCdRuCl6", "space_group": "P312", "property": "band gap", "method": {"name": "HSE06, without phonons or spin–orbit coupling", "program": "dft", "known_error": "In our one test on a magnet of a 4d or 5d metal HSE06's gap was about 2 eV wider than the measured one, and in 44 magnetic insulators of 3d metals it missed by 0.7 eV on average."}, "notes": ["Whether the gap is direct is judged in the zone of the magnetic cell, which is twice as large as the crystal's primitive cell and folds its bands.", "An atomic sphere holds only a third to three quarters of a 4d or 5d ion's spin.", "The remaining notes are on the crystal's structure and ground state.", "r²SCAN+rVV10 can choose the wrong magnetic order, or give one to a crystal that really has none."], "caution": "The crystal's structure or ground state is in some doubt; see the notes after the results.", "values": {"band_gap_eV": 2.06, "gap_type": "direct", "least_direct_gap_eV": 2.06, "sizes_of_the_largest_moments_within_atomic_spheres_μB": {"Ru": 0.77}}, "structure": {"cell": {"a": 6.523, "c": 6.643}, "sites": [["K", "1a", 0, 0, 0], ["Cd", "1d", "1/3", "2/3", 0.5], ["Ru", "1f", "2/3", "1/3", 0.5], ["Cl", "6l", 0.3751, 0.0302, 0.2952]], "relaxed_in": "r²SCAN+rVV10", "starting_structure": "a calculated one from the Alexandria database"}, "ground_state": {"method": "r²SCAN+rVV10", "program": "dft", "energy_above_hull_meV_per_atom": 36, "band_gap_eV": 0.56, "magnetic_order": "antiferromagnetic"}, "notes_on_the_results": {"notes": ["The remaining notes are on the crystal's structure and ground state.", "The ground state leaves out spin–orbit coupling, which is strong on Ru, and can change or remove the moments, and with them the order and any gap."]}, "run_times": {"this_property": ["HSE06 single point with band energies (18 atoms, 18 k-points, bands at 4 k-points, spin-polarised): 3.0 min on 16 vCPUs (Intel Xeon)."]}}